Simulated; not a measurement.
{"formula": "Mn3Ni", "space_group": "Fm-3m", "property": "orbital make-up of the electronic states", "method": {"name": "r²SCAN, with Löwdin's projections of the states", "program": "our DFT code", "known_error": "In our tests on 61 crystals, our DFT code and VASP agreed within 0.05 eV on a centre and 1 point on a share nine times in ten, but another choice of orbitals often changes a share by 10 to 60% of itself, and typically moves a centre by 0.1 eV, or by 0.3 for an early metal's d and 0.7 for a metal's p."}, "notes": ["Our DFT code projects the states on free atoms' orbitals, made orthogonal by Löwdin's method, and our own script averages over energy, so counts and shares are approximate.", "A shell's centre is the mean energy of the middle 80% of its filled states, over all its element's atoms, and its marks are the means around their 10% and 90% points. Its count includes its share of the bonds, so a formally empty shell has one too.", "Energies are from the Fermi level, and states are counted down to −12 eV. A shell may have gaps between its marks, so its centre is a mean and needn't be a level. Weight in a distant band can pull a mark far out, and the centre too.", "Densities of states are of both spins, and are converged to about 5%, except beside narrow peaks and in dips. Those at the Fermi level are averaged over about 0.1 eV, so beside a steep edge they take in its tail.", "The rest of the states lies in shells that aren't named, such as most elements' outer s, or in no orbital, as between the atoms. Most metals' empty p shells aren't projected on, so their neighbours' counts and shares take in part of that weight.", "The remaining notes are on the crystal's structure and ground state.", "r²SCAN can give a metal moments that are too large, or that the real one lacks, and can choose the wrong order.", "r²SCAN's large moments on Mn made several metals' volumes over 5% too large in our tests."], "caution": "The crystal's structure or ground state is in some doubt; see the notes after the results.", "values": {"filled_shells": {"Mn 3d": {"electrons_per_atom": 5.6, "centre_eV": -3.41, "lower_mark_eV": -4.7, "upper_mark_eV": -1.4}, "Ni 3d": {"electrons_per_atom": 8.8, "centre_eV": -2.42, "lower_mark_eV": -4.1, "upper_mark_eV": -1.5}}, "states_at_the_fermi_level_per_eV_per_atom": 0.69, "mean_states_per_eV_per_atom_in_ranges_from_the_fermi_level": {"−1.5 to 0 eV": 0.54, "−0.3 to 0 eV": 0.62, "0 to 0.3 eV": 0.7, "0 to 1.5 eV": 1.05}, "shares_at_the_fermi_level_percent": {"Mn 3d": 53, "Ni 3d": 20, "the rest": 27}, "states_at_the_fermi_level_per_eV_per_atom_of_its_element": {"Mn 3d": 0.48, "Ni 3d": 0.54}}, "structure": {"cell": {"a": 5.967}, "sites": [["Mn", "4a", 0, 0, 0], ["Mn", "8c", 0.25, 0.25, 0.25], ["Ni", "4b", 0.5, 0.5, 0.5]], "relaxed_in": "r²SCAN", "starting_structure": "a calculated one from the Alexandria database"}, "ground_state": {"method": "r²SCAN", "program": "our DFT code", "energy_above_hull_meV_per_atom": 28, "magnetic_order": "ferrimagnetic"}, "notes_on_the_results": {"notes": ["Within 1.5 eV of the Fermi level the density of states, per eV and atom and averaged over about 0.1 eV, is highest (1.90) at the upper end of that range. Within 1.5 eV of the Fermi level it is lowest (0.25) at −1.05 eV.", "The remaining notes are on the crystal's structure and ground state.", "The crystal's relaxation moved far from the starting structure.", "The crystal's relaxation began in space group I4/mmm with 4 atoms in the primitive cell, and ended within 0.03 Å of the higher symmetry of space group Fm-3m.", "Another structure of this formula, one built by analogy with a form of Mn₃Fe, in space group P4/mmm, lies 21 meV per atom below the crystal."]}, "run_times": {"this_property": ["Our DFT code, r²SCAN single point with density of states (4 atoms, 10×10×10 k-mesh, 19×19×19 k-mesh for the density of states, spin-polarised): 25 s on 4 vCPUs (AMD EPYC)."]}}